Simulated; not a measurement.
{"series": "The ions of IrClₙBr, in the gas", "what_changes": "the number of Cl ligands, n", "about": "These values are gathered from the members' own records, and the series may have further members that aren't given here. A pair of members is compared in the methods that have both. The methods disagree on it if two put it in opposite orders, each by more than any stated margin, and it's otherwise too close to tell if one is within that margin. Signs are counted likewise. A percentage is null where the mean size is within the margin. Agreement between methods doesn't show that they're right.", "quantities": [{"quantity": "the vertical ionisation energy, in eV", "methods_and_checks": ["Single points in PySCF, in a triple-zeta basis with diffuse functions (quadruple zeta for CCSD(T)), on ωB97X-D3(BJ) structures, with a shared spin–orbit shift and, unless the value is vertical, zero-point energy. A member may never have been made. The check that follows covers only the members that are marked as within it. On 24 measured vertical ionisation energies of transition metals' compounds (d⁰ and d¹⁰ halides and oxides, metallocenes and two carbonyls), ωB97M-V is off by a mean of 0.22 eV (2.3%), which passes the limit of 5% that was set beforehand, as do its trends."], "members": [{"member": "IrBr", "ωB97M-V": 8.92, "PBE0-D3(BJ)": 8.79, "r²SCAN-D4": 8.85, "B2GP-PLYP-D3(BJ)": 8.88, "CCSD(T)": 8.75}, {"member": "IrClBr", "ωB97M-V": 9.93, "PBE0-D3(BJ)": 9.61, "r²SCAN-D4": 9.55, "B2GP-PLYP-D3(BJ)": 9.69, "CCSD(T)": 9.81}, {"member": "IrCl2Br", "ωB97M-V": 9.68, "PBE0-D3(BJ)": 9.43, "r²SCAN-D4": 9.2, "B2GP-PLYP-D3(BJ)": 9.37, "CCSD(T)": 9.53}, {"member": "IrCl3Br", "note": "The doublet of IrCl3Br lies too close to its quartet to be sure of its spin.", "ωB97M-V": 10.36, "PBE0-D3(BJ)": 10.08, "r²SCAN-D4": 9.9, "B2GP-PLYP-D3(BJ)": 10.15, "CCSD(T)": 10.24}], "agreement": {"margin": 0.05, "all methods": {"on_each_member's_sign": {"agree": 4, "disagree": 0}, "on_each_pair's_order": {"agree": 6, "disagree": 0}}, "PBE0-D3(BJ) against ωB97M-V": {"on_each_member's_sign": {"agree": 4, "disagree": 0}, "on_each_pair's_order": {"agree": 6, "disagree": 0}, "mean_difference": -0.245, "mean_absolute_difference_as_percent_of_the_mean_size": 2.5, "mean_absolute_difference_in_changes_between_members_as_percent_of_their_mean_size": 13.1}, "r²SCAN-D4 against ωB97M-V": {"on_each_member's_sign": {"agree": 4, "disagree": 0}, "on_each_pair's_order": {"agree": 6, "disagree": 0}, "mean_difference": -0.347, "mean_absolute_difference_as_percent_of_the_mean_size": 3.6, "mean_absolute_difference_in_changes_between_members_as_percent_of_their_mean_size": 28.7}, "B2GP-PLYP-D3(BJ) against ωB97M-V": {"on_each_member's_sign": {"agree": 4, "disagree": 0}, "on_each_pair's_order": {"agree": 6, "disagree": 0}, "mean_difference": -0.2, "mean_absolute_difference_as_percent_of_the_mean_size": 2.1, "mean_absolute_difference_in_changes_between_members_as_percent_of_their_mean_size": 18.4}, "CCSD(T) against ωB97M-V": {"on_each_member's_sign": {"agree": 4, "disagree": 0}, "on_each_pair's_order": {"agree": 6, "disagree": 0}, "mean_difference": -0.14, "mean_absolute_difference_as_percent_of_the_mean_size": 1.4, "mean_absolute_difference_in_changes_between_members_as_percent_of_their_mean_size": 3.9}}}, {"quantity": "the adiabatic ionisation energy, in eV", "methods_and_checks": ["Single points in PySCF, in a triple-zeta basis with diffuse functions (quadruple zeta for CCSD(T)), on ωB97X-D3(BJ) structures, with a shared spin–orbit shift and, unless the value is vertical, zero-point energy. A member may never have been made. Each ion has the lowest form that any start reached. Other isomers weren't searched for, and may lie lower. The check that follows covers only the members that are marked as within it. On 23 measured adiabatic ionisation energies of transition metals' compounds (small oxides, carbonyls, Cp compounds and three monofluorides), ωB97M-V is off by a mean of 0.22 eV (2.9%), which passes the limit of 5% that was set beforehand, as do its trends."], "members": [{"member": "IrBr", "ωB97M-V": 8.9, "PBE0-D3(BJ)": 8.8, "r²SCAN-D4": 8.78, "B2GP-PLYP-D3(BJ)": 8.84, "CCSD(T)": 8.81}, {"member": "IrClBr", "note": "The triplet of IrClBr⁺ lies too close to its quintet to be sure of its spin.", "ωB97M-V": 9.91, "PBE0-D3(BJ)": 9.59, "r²SCAN-D4": 9.54, "B2GP-PLYP-D3(BJ)": 9.68, "CCSD(T)": 9.8}, {"member": "IrCl2Br", "note": "The methods disagree on the spin of IrCl2Br⁺: the doublet is lower in B2GP-PLYP-D3(BJ), by up to 0.04 eV. The relaxed IrCl2Br⁺ is taken as the quartet in every method.", "ωB97M-V": 9.59, "PBE0-D3(BJ)": 9.34, "r²SCAN-D4": 9.13, "B2GP-PLYP-D3(BJ)": 9.28, "CCSD(T)": 9.48}, {"member": "IrCl3Br", "note": "The doublet of IrCl3Br lies too close to its quartet to be sure of its spin.", "ωB97M-V": 9.24, "PBE0-D3(BJ)": 9.13, "r²SCAN-D4": 9.03, "B2GP-PLYP-D3(BJ)": 8.9, "CCSD(T)": 9.15}], "agreement": {"margin": 0.05, "all methods": {"on_each_member's_sign": {"agree": 4, "disagree": 0}, "on_each_pair's_order": {"agree": 6, "disagree": 0}}, "PBE0-D3(BJ) against ωB97M-V": {"on_each_member's_sign": {"agree": 4, "disagree": 0}, "on_each_pair's_order": {"agree": 6, "disagree": 0}, "mean_difference": -0.195, "mean_absolute_difference_as_percent_of_the_mean_size": 2.1, "mean_absolute_difference_in_changes_between_members_as_percent_of_their_mean_size": 23.7}, "r²SCAN-D4 against ωB97M-V": {"on_each_member's_sign": {"agree": 4, "disagree": 0}, "on_each_pair's_order": {"agree": 6, "disagree": 0}, "mean_difference": -0.29, "mean_absolute_difference_as_percent_of_the_mean_size": 3.1, "mean_absolute_difference_in_changes_between_members_as_percent_of_their_mean_size": 34.9}, "B2GP-PLYP-D3(BJ) against ωB97M-V": {"on_each_member's_sign": {"agree": 4, "disagree": 0}, "on_each_pair's_order": {"agree": 6, "disagree": 0}, "mean_difference": -0.235, "mean_absolute_difference_as_percent_of_the_mean_size": 2.5, "mean_absolute_difference_in_changes_between_members_as_percent_of_their_mean_size": 27.2}, "CCSD(T) against ωB97M-V": {"on_each_member's_sign": {"agree": 4, "disagree": 0}, "on_each_pair's_order": {"agree": 6, "disagree": 0}, "mean_difference": -0.1, "mean_absolute_difference_as_percent_of_the_mean_size": 1.1, "mean_absolute_difference_in_changes_between_members_as_percent_of_their_mean_size": 2.4}}}, {"quantity": "the adiabatic electron affinity, in eV", "methods_and_checks": ["Single points in PySCF, in a triple-zeta basis with diffuse functions (quadruple zeta for CCSD(T)), on ωB97X-D3(BJ) structures, with a shared spin–orbit shift and, unless the value is vertical, zero-point energy. A member may never have been made. Each ion has the lowest form that any start reached. Other isomers weren't searched for, and may lie lower. The check that follows covers only the members that are marked as within it. On 36 measured adiabatic electron affinities of transition metals' compounds (mostly oxides and carbonyls, with only two halides), ωB97M-V is off by a mean of 0.20 eV (9.8%), which passes the limit of 12% that was set beforehand, as do its trends."], "members": [{"member": "IrBr", "note": "The spin–orbit shift, which is only rough for a transition metal's ions, is 0.11 eV for this value. The doublet of IrBr⁻ lies too close to its quartet to be sure of its spin.", "ωB97M-V": 1.83, "PBE0-D3(BJ)": 1.92, "r²SCAN-D4": 2.03, "B2GP-PLYP-D3(BJ)": 1.94, "CCSD(T)": 2.05}, {"member": "IrClBr", "ωB97M-V": 3.11, "PBE0-D3(BJ)": 2.99, "r²SCAN-D4": 2.92, "B2GP-PLYP-D3(BJ)": 3.11, "CCSD(T)": 3.12}, {"member": "IrCl2Br", "note": "The quartet of IrCl2Br⁻ lies too close to its doublet to be sure of its spin.", "ωB97M-V": 3.54, "PBE0-D3(BJ)": 3.25, "r²SCAN-D4": 3.09, "B2GP-PLYP-D3(BJ)": 3.33, "CCSD(T)": 3.43}, {"member": "IrCl3Br", "note": "The doublet of IrCl3Br lies too close to its quartet to be sure of its spin.", "ωB97M-V": 4.79, "PBE0-D3(BJ)": 4.38, "r²SCAN-D4": 4.13, "B2GP-PLYP-D3(BJ)": 4.44, "CCSD(T)": 4.63}], "agreement": {"margin": 0.05, "all methods": {"on_each_member's_sign": {"agree": 4, "disagree": 0}, "on_each_pair's_order": {"agree": 6, "disagree": 0}}, "PBE0-D3(BJ) against ωB97M-V": {"on_each_member's_sign": {"agree": 4, "disagree": 0}, "on_each_pair's_order": {"agree": 6, "disagree": 0}, "mean_difference": -0.182, "mean_absolute_difference_as_percent_of_the_mean_size": 6.9, "mean_absolute_difference_in_changes_between_members_as_percent_of_their_mean_size": 17.9}, "r²SCAN-D4 against ωB97M-V": {"on_each_member's_sign": {"agree": 4, "disagree": 0}, "on_each_pair's_order": {"agree": 6, "disagree": 0}, "mean_difference": -0.275, "mean_absolute_difference_as_percent_of_the_mean_size": 11.3, "mean_absolute_difference_in_changes_between_members_as_percent_of_their_mean_size": 30.5}, "B2GP-PLYP-D3(BJ) against ωB97M-V": {"on_each_member's_sign": {"agree": 4, "disagree": 0}, "on_each_pair's_order": {"agree": 6, "disagree": 0}, "mean_difference": -0.112, "mean_absolute_difference_as_percent_of_the_mean_size": 5.0, "mean_absolute_difference_in_changes_between_members_as_percent_of_their_mean_size": 17.1}, "CCSD(T) against ωB97M-V": {"on_each_member's_sign": {"agree": 4, "disagree": 0}, "on_each_pair's_order": {"agree": 6, "disagree": 0}, "mean_difference": -0.01, "mean_absolute_difference_as_percent_of_the_mean_size": 3.8, "mean_absolute_difference_in_changes_between_members_as_percent_of_their_mean_size": 13.5}}}, {"quantity": "the peak of the total cross section for ionisation by electrons, in Å²", "methods_and_checks": ["The binary-encounter-Bethe (BEB) model, on PySCF's Hartree–Fock orbitals with its threshold moved to DFT's ionisation energy, or on G₀W₀'s levels from ωB97X-D3(BJ). Both have core potentials beyond Ne. On 1 measured peak cross section of a transition metal's compound, BEB on Hartree–Fock's levels is off by 0.30 Å² (2.0%), but that is too few to judge."], "members": [{"member": "IrBr", "BEB on Hartree–Fock's levels": 10.4, "BEB on G₀W₀'s levels": 11.9}, {"member": "IrClBr", "BEB on Hartree–Fock's levels": 11.5, "BEB on G₀W₀'s levels": 13.5}, {"member": "IrCl2Br", "BEB on Hartree–Fock's levels": 14.2, "BEB on G₀W₀'s levels": 17.2}, {"member": "IrCl3Br", "note": "The doublet of IrCl3Br lies too close to its quartet to be sure of its spin.", "BEB on Hartree–Fock's levels": 16.6, "BEB on G₀W₀'s levels": 20.2}], "agreement": {"BEB on G₀W₀'s levels against BEB on Hartree–Fock's levels": {"on_each_member's_sign": {"agree": 4, "disagree": 0}, "on_each_pair's_order": {"agree": 6, "disagree": 0}, "mean_difference": 2.52, "mean_absolute_difference_as_percent_of_the_mean_size": 19.2, "mean_absolute_difference_in_changes_between_members_as_percent_of_their_mean_size": 34.3}}}, {"quantity": "the mean static electronic polarisability, in Å³", "methods_and_checks": ["ωB97M-V without its VV10 term, in PySCF, with all electrons in x2c-TZVPPall and diffuse functions. The polarisability is the electronic part alone, from the dipole in small static fields. The check that follows covers only the members that are marked as within it. On 16 measured polarisabilities (of hydrides, halides, three metallocenes and OsO4), ωB97M-V is off by a mean of 0.31 Å³ (3.6%), which passes the limit of 6% that was set beforehand, as do its trends."], "members": [{"member": "IrBr", "ωB97M-V": 9.34}, {"member": "IrClBr", "ωB97M-V": 11.5}, {"member": "IrCl2Br", "ωB97M-V": 14.0}, {"member": "IrCl3Br", "note": "The doublet of IrCl3Br lies too close to its quartet to be sure of its spin.", "ωB97M-V": 18.0}]}]}